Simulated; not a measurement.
{"material": "amorphous Al₂Si₂O₇ on monolayer MoS₂", "family": "amorphous insulators on monolayer channels", "design": {"channel": "MoS2", "host": "Al", "guest": "Si", "share": 0.5, "nitrogen": 0}, "what": "one periodic stack of amorphous Al₂Si₂O₇ and monolayer MoS₂, with two interfaces", "formula": "Al24Mo12H8O88S24Si24", "method": "A stack is periodic, with one perfect trigonal prismatic sheet of 12 formula units between the two faces of a film of the insulator. The film was melted and quenched alone by the learned potential PET-MAD, with every mass set to 25 u, and four hydrogens on each face, which extra anions balance (two H₂O in an oxide). Restraints kept it within 21 Å, the anions apart, and each hydrogen on an anion near its face. That potential, with D3's dispersion, laid the sheet on the film and set the stack's height. Then r²SCAN+rVV10 relaxed its atoms for up to about eight steps at Γ, and r²SCAN at one other k-point lined up the sheet and the film's middle by the potentials at their atoms. The insulator's edges are medians over 6 cells of the glass alone, which PET-MAD quenched and r²SCAN relaxed. They are from PBE0 with 1/ε∞ of exact exchange, in one snapshot of PET-MAD's zero-point and 300 K vibrations. The sheet is cut from the 2H crystal, as r²SCAN+rVV10 relaxes that. Its edges are the free sheet's in HSE06, each moved as spin–orbit coupling moves r²SCAN's. The code is our DFT code, but for the crystal, the spin–orbit shifts and the glass's ε∞, which are VASP's.", "check_against_measurements": {"summary": "This method failed its check, against 20 barriers for holes by photoemission on MoS₂ and WS₂ of one or more layers. A change of insulator was 1.31 eV off (root mean square), where 0.5 was allowed and predicting no change gives 1.28. The values were 1.0 eV off, and the worst, one each of TiO₂ and ZnO, 2.5 eV. Three changes of channel on silica were 0.95 eV off, against 0.57. Six conduction edges by internal photoemission were from 0.4 eV too low to 1.4 eV too high. These figures are from before hydrogen was tethered to the anions in the melt. The channel's gap, which the barrier for electrons subtracts, is unchecked, as are the density, the permittivity and the bonds.", "properties": {}}, "caveats": ["The barriers rest on the dipoles of the film's faces, which the potential and the assumed amount of hydrogen set, and the standard errors leave that out. The potential feels no long-range field, and nothing keeps a film unpolarised. So a stack's barriers are for the film's middle, between faces whose own can differ by 2 eV. An insulator that is grown on a sheet may meet it quite differently, and its screening of the sheet's gap isn't included.", "A stack has a gap if r²SCAN gives it over 0.3 eV at its one k-point. The others are averaged in, and the mean is unsound if they are the majority.", "By our own rule, a cell is partly crystallised if its cations' strongest Bragg peak is over half a perfect crystal's. Glassy ones have 0.15 to 0.4 of it, and some lie between.", "The hybrid's gaps of these glasses can miss those of real films by about 2 eV either way. Silica's is 9.9 eV against a measured 8.9 (Afanas'ev and Stesmans, 2000).", "The quick quench leaves defects in some films, such as molecules of water, or silicon with under four anions."], "against_photoemission": "This very pair wasn't compared. In the check's Al₂O₃ on monolayer MoS₂, the insulator's conduction edge over the channel's valence edge is 0.31 eV above one group's measured value, and the barrier for holes is 0.61 eV below one group's measured value. In the check's Al₂O₃ on multilayer MoS₂, the barrier for holes is within 0.1 eV of the median of 2 series of measurements (whose values span 0.0 eV). In the check's SiO₂ on monolayer MoS₂, the insulator's conduction edge over the channel's valence edge is 1.41 eV above one group's measured value. In the check's SiO₂ on multilayer MoS₂, the insulator's conduction edge over the channel's valence edge is 0.97 eV above one group's measured value. In the check's Al₀.₅₇Hf₀.₄₃O₁.₇₂ on multilayer MoS₂, the barrier for holes is 0.18 eV below one group's measured value. In the check's Al₀.₇₁Hf₀.₂₉O₁.₆₅ on multilayer MoS₂, the barrier for holes is 0.25 eV below one group's measured value. This design may miss by another amount.", "this_stack": {"electron_barrier_ev": 2.203, "hole_barrier_ev": 4.263, "r2scan_gap_at_one_k_point_ev": 2.117}, "mean_of_all_stacks": {"electron_barrier_ev": 2.692, "hole_barrier_ev": 3.774, "percent_with_a_gap": 100.0}, "partly_crystallised": false, "strongest_bragg_peak_of_the_cations": 0.219, "closest_pair_across_without_hydrogen": {"atoms": "S–O", "angstrom": 3.0}, "hydrogens_on_no_anion": 0, "oxygens_with_two_or_more_hydrogens": 0, "silicons_with_under_four_anions": 0, "quench_ps": 13.8, "structure_from_learned_potential": {"lattice_angstrom": [[11.0, 0.0, 0.0], [-5.5, 9.526, 0.0], [0.0, 0.0, 26.72]], "sites_fractional": [["Mo", 0.1515, 0.6571, 0.0539], ["S", 0.8169, 0.3229, 0.9962], ["S", 0.8185, 0.3233, 0.1125], ["Mo", 0.3181, 0.9903, 0.0545], ["S", 0.9838, 0.6567, 0.9963], ["S", 0.9855, 0.6565, 0.1124], ["Mo", 0.1503, 0.1561, 0.0546], ["S", 0.8159, 0.8225, 0.9974], ["S", 0.8187, 0.8244, 0.1136], ["Mo", 0.318, 0.4902, 0.0543], ["S", 0.9837, 0.1548, 0.9961], ["S", 0.9841, 0.1565, 0.1126], ["Mo", 0.4849, 0.8246, 0.0553], ["S", 0.152, 0.49, 0.9957], ["S", 0.1503, 0.4898, 0.1112], ["Mo", 0.4841, 0.3228, 0.0544], ["S", 0.1515, 0.9901, 0.9967], ["S", 0.1515, 0.9905, 0.1128], ["Mo", 0.6514, 0.6569, 0.0558], ["S", 0.3173, 0.323, 0.9964], ["S", 0.3173, 0.3234, 0.1126], ["Mo", 0.8177, 0.9897, 0.0549], ["S", 0.4865, 0.6589, 0.9978], ["S", 0.4833, 0.6568, 0.1134], ["Mo", 0.651, 0.1564, 0.0545], ["S", 0.3191, 0.8244, 0.9965], ["S", 0.3165, 0.8239, 0.1126], ["Mo", 0.8174, 0.4895, 0.0546], ["S", 0.4847, 0.1565, 0.9964], ["S", 0.4844, 0.1567, 0.1126], ["Mo", 0.9842, 0.8233, 0.0549], ["S", 0.6507, 0.4912, 0.9967], ["S", 0.6503, 0.4883, 0.113], ["Mo", 0.9839, 0.3219, 0.0539], ["S", 0.6514, 0.9901, 0.9968], ["S", 0.652, 0.9916, 0.1131], ["O", 0.5409, 0.167, 0.6504], ["Si", 0.7414, 0.8242, 0.3215], ["O", 0.6745, 0.6291, 0.4614], ["O", 0.2119, 0.8815, 0.876], ["Al", 0.7658, 0.4031, 0.5556], ["O", 0.6607, 0.457, 0.5295], ["Al", 0.9461, 0.7398, 0.7357], ["O", 0.6105, 0.2885, 0.7919], ["O", 0.0566, 0.2718, 0.6665], ["Si", 0.7102, 0.2478, 0.6485], ["O", 0.4969, 0.0422, 0.3522], ["O", 0.7683, 0.3947, 0.621], ["O", 0.2825, 0.1822, 0.7283], ["O", 0.7791, 0.2098, 0.3787], ["Al", 0.1704, 0.4495, 0.6922], ["Al", 0.1613, 0.6928, 0.6552], ["Si", 0.5659, 0.4996, 0.4969], ["O", 0.7711, 0.0533, 0.5117], ["Si", 0.4234, 0.3302, 0.4023], ["Al", 0.0878, 0.3546, 0.7843], ["O", 0.3312, 0.0301, 0.7994], ["Si", 0.0661, 0.2631, 0.2633], ["Si", 0.8549, 0.6875, 0.2632], ["Si", 0.0657, 0.4789, 0.5721], ["O", 0.0889, 0.057, 0.8099], ["O", 0.9342, 0.2481, 0.2965], ["O", 0.4709, 0.6681, 0.4412], ["O", 0.989, 0.3147, 0.5636], ["Al", 0.3896, 0.8231, 0.5824], ["O", 0.7129, 0.2252, 0.54], ["Al", 0.7398, 0.8259, 0.682], ["O", 0.9462, 0.8359, 0.8983], ["O", 0.211, 0.364, 0.2907], ["Si", 0.3348, 0.6594, 0.4159], ["Si", 0.2304, 0.862, 0.8162], ["Si", 0.4802, 0.8343, 0.8266], ["Al", 0.5002, 0.889, 0.3189], ["Al", 0.8871, 0.1757, 0.6967], ["O", 0.06, 0.3252, 0.2085], ["O", 0.8087, 0.5817, 0.2158], ["O", 0.6695, 0.7189, 0.3687], ["O", 0.2357, 0.6869, 0.453], ["O", 0.2543, 0.3582, 0.5841], ["O", 0.7289, 0.7191, 0.2761], ["O", 0.0517, 0.4574, 0.7399], ["Si", 0.1914, 0.0457, 0.6893], ["O", 0.5191, 0.031, 0.73], ["O", 0.8036, 0.2917, 0.7017], ["O", 0.2045, 0.7644, 0.5924], ["O", 0.282, 0.6564, 0.6888], ["Al", 0.8381, 0.1551, 0.5683], ["O", 0.8314, 0.9957, 0.7074], ["Si", 0.6336, 0.7216, 0.4264], ["O", 0.5469, 0.7541, 0.7977], ["O", 0.5467, 0.2954, 0.3901], ["O", 0.2148, 0.546, 0.5411], ["O", 0.274, 0.9285, 0.4241], ["O", 0.9941, 0.0648, 0.4619], ["O", 0.4514, 0.8978, 0.6407], ["Si", 0.1494, 0.7691, 0.4402], ["O", 0.0445, 0.1067, 0.2537], ["Al", 0.6232, 0.1976, 0.3855], ["O", 0.3164, 0.7834, 0.804], ["Si", 0.0148, 0.6099, 0.3404], ["Al", 0.6833, 0.72, 0.788], ["O", 0.3538, 0.3068, 0.8255], ["Si", 0.8398, 0.9676, 0.4828], ["O", 0.9672, 0.4535, 0.3568], ["O", 0.0521, 0.7037, 0.3914], ["O", 0.8444, 0.873, 0.8055], ["O", 0.8205, 0.529, 0.7537], ["O", 0.1442, 0.6641, 0.3019], ["O", 0.2778, 0.9601, 0.6821], ["O", 0.5644, 0.0035, 0.827], ["Al", 0.6113, 0.0659, 0.505], ["O", 0.4749, 0.9231, 0.5326], ["Si", 0.8968, 0.8953, 0.5805], ["Al", 0.9153, 0.4765, 0.7167], ["Al", 0.0595, 0.7415, 0.5523], ["Si", 0.3367, 0.5137, 0.5629], ["O", 0.552, 0.0701, 0.4424], ["O", 0.2391, 0.3996, 0.7481], ["O", 0.4749, 0.5471, 0.5329], ["Al", 0.9906, 0.8883, 0.8385], ["Al", 0.2673, 0.1515, 0.7962], ["Si", 0.4485, 0.012, 0.6769], ["O", 0.0889, 0.511, 0.6329], ["O", 0.9898, 0.8412, 0.2497], ["O", 0.4511, 0.3802, 0.4614], ["O", 0.4349, 0.4442, 0.3625], ["O", 0.0436, 0.9385, 0.7187], ["Si", 0.2848, 0.7022, 0.2709], ["Al", 0.1135, 0.2133, 0.6127], ["Si", 0.651, 0.4458, 0.7743], ["O", 0.9633, 0.5418, 0.552], ["Si", 0.9323, 0.292, 0.3543], ["O", 0.4128, 0.5196, 0.9006], ["O", 0.6576, 0.5628, 0.8124], ["O", 0.4166, 0.8157, 0.384], ["O", 0.9578, 0.1883, 0.7624], ["O", 0.3885, 0.6567, 0.2993], ["O", 0.7244, 0.887, 0.4403], ["O", 0.0047, 0.838, 0.5863], ["Al", 0.3719, 0.3779, 0.7212], ["O", 0.5617, 0.7469, 0.6902], ["O", 0.8363, 0.8593, 0.5239], ["O", 0.3852, 0.8707, 0.2711], ["O", 0.1793, 0.0162, 0.3141], ["O", 0.4058, 0.6629, 0.6017], ["O", 0.9117, 0.9323, 0.329], ["Si", 0.4183, 0.6528, 0.6645], ["Al", 0.5293, 0.1071, 0.7878], ["O", 0.3566, 0.4824, 0.6702], ["O", 0.7746, 0.821, 0.6204], ["Si", 0.0344, 0.9774, 0.2857], ["O", 0.2488, 0.5313, 0.381], ["Si", 0.4233, 0.9611, 0.4049], ["Al", 0.945, 0.0186, 0.7624], ["O", 0.664, 0.9125, 0.3126], ["O", 0.0158, 0.6618, 0.6928], ["O", 0.1801, 0.1133, 0.639], ["Al", 0.3264, 0.4899, 0.3309], ["O", 0.0771, 0.7786, 0.4899], ["O", 0.9549, 0.0713, 0.5846], ["O", 0.545, 0.4315, 0.7292], ["O", 0.1408, 0.3873, 0.8447], ["O", 0.8908, 0.6198, 0.3113], ["O", 0.2639, 0.1982, 0.4052], ["O", 0.0349, 0.2576, 0.3858], ["O", 0.7798, 0.7331, 0.7274], ["O", 0.2307, 0.6277, 0.2162], ["Al", 0.0993, 0.1662, 0.4144], ["O", 0.7724, 0.144, 0.6313], ["Al", 0.3022, 0.4076, 0.8574], ["O", 0.4568, 0.7847, 0.8857], ["O", 0.0635, 0.7964, 0.7959], ["H", 0.8437, 0.5173, 0.2147], ["H", 0.2429, 0.9924, 0.2979], ["H", 0.1092, 0.427, 0.2087], ["H", 0.3054, 0.6434, 0.1935], ["H", 0.1593, 0.7984, 0.8961], ["H", 0.0144, 0.8733, 0.9247], ["H", 0.4254, 0.6132, 0.9019], ["H", 0.4759, 0.8592, 0.9089]]}, "structure_after_r2scan": {"lattice_angstrom": [[11.0, 0.0, 0.0], [-5.5, 9.526, 0.0], [0.0, 0.0, 26.72]], "sites_fractional": [["Mo", 0.1105, 0.6627, 0.0524], ["S", 0.7763, 0.3295, 0.9941], ["S", 0.7769, 0.3291, 0.1112], ["Mo", 0.2771, 0.9966, 0.0527], ["S", 0.9432, 0.6619, 0.9945], ["S", 0.9447, 0.6629, 0.1108], ["Mo", 0.11, 0.163, 0.0527], ["S", 0.7754, 0.8281, 0.9947], ["S", 0.7778, 0.8299, 0.1118], ["Mo", 0.2763, 0.4955, 0.0529], ["S", 0.943, 0.1617, 0.994], ["S", 0.9425, 0.1619, 0.1109], ["Mo", 0.4432, 0.83, 0.0533], ["S", 0.1104, 0.4956, 0.9939], ["S", 0.1083, 0.4951, 0.1104], ["Mo", 0.4437, 0.3299, 0.0524], ["S", 0.1109, 0.9969, 0.9944], ["S", 0.1104, 0.9967, 0.1113], ["Mo", 0.6106, 0.6625, 0.0536], ["S", 0.2764, 0.3295, 0.9941], ["S", 0.2772, 0.3291, 0.1111], ["Mo", 0.7766, 0.9954, 0.0527], ["S", 0.444, 0.6635, 0.9961], ["S", 0.4426, 0.6626, 0.1118], ["Mo", 0.61, 0.1631, 0.0526], ["S", 0.2771, 0.8299, 0.994], ["S", 0.2759, 0.8298, 0.1113], ["Mo", 0.7764, 0.4957, 0.0529], ["S", 0.4435, 0.1632, 0.994], ["S", 0.4436, 0.1634, 0.111], ["Mo", 0.9435, 0.8296, 0.0529], ["S", 0.6107, 0.4972, 0.9944], ["S", 0.6099, 0.4949, 0.1115], ["Mo", 0.9429, 0.3286, 0.0523], ["S", 0.6097, 0.9955, 0.9944], ["S", 0.6106, 0.9969, 0.1113], ["O", 0.5576, 0.1676, 0.6509], ["Si", 0.7323, 0.8192, 0.322], ["O", 0.6796, 0.6246, 0.4599], ["O", 0.2037, 0.8957, 0.8709], ["Al", 0.7818, 0.4034, 0.5565], ["O", 0.6816, 0.4628, 0.5301], ["Al", 0.9599, 0.7395, 0.735], ["O", 0.6253, 0.2883, 0.7901], ["O", 0.0715, 0.2716, 0.6665], ["Si", 0.727, 0.2463, 0.6491], ["O", 0.4897, 0.0279, 0.3526], ["O", 0.7861, 0.3942, 0.6218], ["O", 0.2963, 0.1848, 0.7281], ["O", 0.7741, 0.1995, 0.3639], ["Al", 0.186, 0.4503, 0.6916], ["Al", 0.1741, 0.6906, 0.6543], ["Si", 0.5803, 0.4972, 0.4978], ["O", 0.7831, 0.0526, 0.5125], ["Si", 0.4306, 0.3274, 0.4046], ["Al", 0.1081, 0.3584, 0.7848], ["O", 0.3485, 0.0308, 0.7961], ["Si", 0.0897, 0.2686, 0.2628], ["Si", 0.852, 0.6814, 0.2667], ["Si", 0.081, 0.4768, 0.5715], ["O", 0.109, 0.0546, 0.8109], ["O", 0.9658, 0.2817, 0.2921], ["O", 0.4679, 0.6587, 0.4464], ["O", 0.0034, 0.3127, 0.5631], ["Al", 0.4022, 0.8234, 0.5812], ["O", 0.7266, 0.2257, 0.5403], ["Al", 0.7539, 0.8271, 0.6833], ["O", 0.9261, 0.8146, 0.8951], ["O", 0.2346, 0.3613, 0.2917], ["Si", 0.3336, 0.6497, 0.4189], ["Si", 0.2443, 0.8649, 0.8141], ["Si", 0.4986, 0.8395, 0.8292], ["Al", 0.488, 0.8697, 0.319], ["Al", 0.9054, 0.1758, 0.6986], ["O", 0.0952, 0.3196, 0.2054], ["O", 0.8049, 0.577, 0.2192], ["O", 0.6548, 0.7178, 0.3695], ["O", 0.231, 0.6757, 0.4547], ["O", 0.2679, 0.3576, 0.5844], ["O", 0.724, 0.7107, 0.2786], ["O", 0.0669, 0.4566, 0.7394], ["Si", 0.2072, 0.048, 0.6891], ["O", 0.5355, 0.0268, 0.7294], ["O", 0.8198, 0.2891, 0.7024], ["O", 0.2166, 0.7626, 0.5915], ["O", 0.2959, 0.6577, 0.6885], ["Al", 0.852, 0.1538, 0.5685], ["O", 0.8475, 0.9963, 0.7091], ["Si", 0.6293, 0.7156, 0.4283], ["O", 0.5669, 0.7604, 0.8001], ["O", 0.5459, 0.2842, 0.389], ["O", 0.23, 0.5439, 0.5405], ["O", 0.2864, 0.9262, 0.4295], ["O", 0.9963, 0.056, 0.4597], ["O", 0.4632, 0.8972, 0.6396], ["Si", 0.1547, 0.7669, 0.4411], ["O", 0.0492, 0.1043, 0.2589], ["Al", 0.6237, 0.1886, 0.3804], ["O", 0.3317, 0.7852, 0.8091], ["Si", 0.0137, 0.6036, 0.3422], ["Al", 0.7024, 0.7235, 0.7904], ["O", 0.3723, 0.3084, 0.8254], ["Si", 0.8447, 0.9612, 0.4831], ["O", 0.967, 0.4512, 0.3642], ["O", 0.0661, 0.7107, 0.39], ["O", 0.8665, 0.8737, 0.8057], ["O", 0.8345, 0.5286, 0.7528], ["O", 0.1327, 0.6402, 0.3002], ["O", 0.2949, 0.9638, 0.6823], ["O", 0.5818, 0.0084, 0.8274], ["Al", 0.6254, 0.068, 0.5046], ["O", 0.4876, 0.9235, 0.5314], ["Si", 0.9086, 0.8941, 0.581], ["Al", 0.9298, 0.4756, 0.7168], ["Al", 0.0692, 0.7389, 0.5523], ["Si", 0.3521, 0.5133, 0.5634], ["O", 0.5682, 0.0691, 0.4411], ["O", 0.2573, 0.4037, 0.7474], ["O", 0.4915, 0.5449, 0.5347], ["Al", 0.0123, 0.8864, 0.8412], ["Al", 0.2855, 0.1536, 0.796], ["Si", 0.4641, 0.0119, 0.6766], ["O", 0.1063, 0.5099, 0.6322], ["O", 0.9878, 0.8365, 0.255], ["O", 0.4652, 0.3718, 0.4642], ["O", 0.4473, 0.4482, 0.3671], ["O", 0.0593, 0.9405, 0.7181], ["Si", 0.2783, 0.6909, 0.2709], ["Al", 0.1271, 0.2122, 0.6127], ["Si", 0.6649, 0.4459, 0.7732], ["O", 0.9784, 0.5402, 0.5523], ["Si", 0.9371, 0.2937, 0.3508], ["O", 0.442, 0.5264, 0.8987], ["O", 0.6701, 0.5613, 0.8116], ["O", 0.4191, 0.8062, 0.3874], ["O", 0.9806, 0.19, 0.7632], ["O", 0.3883, 0.6572, 0.3027], ["O", 0.7214, 0.8799, 0.4432], ["O", 0.0161, 0.836, 0.5868], ["Al", 0.3877, 0.38, 0.7199], ["O", 0.5755, 0.7506, 0.6904], ["O", 0.8444, 0.8557, 0.5248], ["O", 0.3721, 0.8594, 0.2724], ["O", 0.162, 0.0057, 0.3258], ["O", 0.4196, 0.6642, 0.6012], ["O", 0.9008, 0.9266, 0.3318], ["Si", 0.4331, 0.6558, 0.6641], ["Al", 0.5459, 0.1074, 0.7864], ["O", 0.3724, 0.4852, 0.6692], ["O", 0.7877, 0.8221, 0.6215], ["Si", 0.0282, 0.9714, 0.2909], ["O", 0.2517, 0.522, 0.3832], ["Si", 0.432, 0.9551, 0.4074], ["Al", 0.9651, 0.0188, 0.7637], ["O", 0.6562, 0.9066, 0.3097], ["O", 0.0293, 0.6601, 0.6919], ["O", 0.1959, 0.1139, 0.6383], ["Al", 0.3377, 0.4893, 0.3336], ["O", 0.0767, 0.7738, 0.4898], ["O", 0.9687, 0.07, 0.5845], ["O", 0.5598, 0.4309, 0.7276], ["O", 0.1656, 0.3952, 0.8446], ["O", 0.8874, 0.6139, 0.3151], ["O", 0.2681, 0.2029, 0.4076], ["O", 0.0275, 0.2446, 0.3834], ["O", 0.7936, 0.7331, 0.7278], ["O", 0.2367, 0.6156, 0.2163], ["Al", 0.0995, 0.161, 0.4124], ["O", 0.787, 0.1418, 0.6312], ["Al", 0.326, 0.4134, 0.8573], ["O", 0.472, 0.793, 0.8885], ["O", 0.0801, 0.7935, 0.7923], ["H", 0.8541, 0.5272, 0.2124], ["H", 0.2457, 0.0139, 0.311], ["H", 0.1304, 0.42, 0.2038], ["H", 0.3145, 0.6379, 0.194], ["H", 0.1989, 0.8422, 0.9004], ["H", 0.9696, 0.8146, 0.9261], ["H", 0.4531, 0.6187, 0.9023], ["H", 0.5254, 0.8678, 0.9119]]}, "definitions": "The barrier for holes is the channel's valence edge less the insulator's, and that for electrons is the insulator's conduction edge less the channel's. By our own rule, the glass's valence edge passes over one filled level for every 20 anions, which in oxides usually puts it 0.2 to 0.7 eV under the highest, and with nitrogen can put it further. Its conduction edge passes over up to as many empty levels that are spread over fewer than ten atoms.", "run_times": ["r²SCAN and HSE06 on the channel in our DFT code, 2 runs (3 to 12 atoms): 8 to 30 s each on 16 vCPUs (AMD EPYC, Intel Xeon).", "melt, quench and vibrations of the glass with PET-MAD, 6 runs (121 atoms): 1,973 to 2,787 s each on 4 vCPUs (AMD EPYC).", "r²SCAN relaxation of the glass in our DFT code, 6 runs (121 atoms): 88 to 274 s each on 16 vCPUs (AMD EPYC).", "levels of the glass in our DFT code, once with HSE06 and twice with dielectric-dependent PBE0, 6 runs (121 atoms): 221 to 248 s each on 16 vCPUs (AMD EPYC).", "melt and quench of the film with PET-MAD, 16 runs (144 atoms): 880 to 1,830 s each on 4 vCPUs (AMD EPYC, Intel Xeon).", "relaxation of the sheet on the film with PET-MAD and D3, 16 runs (180 atoms): 346 to 1,349 s each on 4 vCPUs (AMD EPYC, Intel Xeon).", "r²SCAN+rVV10 relaxation of the stack in our DFT code, 16 runs (180 atoms): 44 to 125 s each on 16 vCPUs (AMD EPYC, Intel Xeon)."]}